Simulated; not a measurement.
{"formula": "Zn2MoO4(TeO3)", "space_group": "P2_1", "property": "point defect", "of": {"defect": "Tm on Te's site"}, "method": {"name": "DD-RSH-CAM supercell at one k-point, with the atoms held where r²SCAN left them after a search in PBEsol, and corrected for its size, with the 4f electrons of Tm held in the core, as many as Tm³⁺ has", "program": "VASP 6.6.1, with our DFT code for the band gap and the permittivities, and pydefect 0.10.1 for the correction", "known_error": "This sort of defect wasn't checked systematically, but donors' levels deeper than 0.1 eV were 0.4 eV from measured ones on average, and anion vacancies' 0.2 eV; any level at which the 4f shell of Tm gains or loses an electron is missing, and so is any charge that needs one."}, "notes": ["Charges from +3 to −1 were calculated, in a supercell of 66 atoms whose images lie 9.6 Å apart. There, at one mean-value k-point, away from Γ, VASP relaxed 15 defect structures with PBEsol, and then, with r²SCAN, the best at each charge that the defect held. A relaxation stops, often at its first step in the second functional, once it is predicted to gain under 4 meV more in the first or 8 meV in the second, and that gain is counted. One that runs out of steps may have up to 50 meV left. The size correction (after Kumagai and Oba) uses a static permittivity of 9.0 to 11.9 by axis.", "The 4f electrons of Tm are held in the core, so any band edge, level or trapping that they would bring is left out.", "This Tm has no valence electron left to give once the defect's charge is −1, so at +1 and +3 the further holes are on the host's atoms. Only the nearest neighbours are listed, so longer bonds may be left out.", "The remaining notes are on the crystal's structure and ground state.", "In a wide-gap oxide of Ti, V, Nb, Ta, Mo or W, the gap in r²SCAN is typically 0 to 15% below the measured edge of absorption, by our tests."], "caution": "Some of these results are doubtful; see the notes after them.", "structure": {"cell": {"a": 5.163, "b": 8.43, "c": 7.267, "beta": 99.53}, "sites": [["Zn", "2a", 0.0233, 0, 0.2616], ["Zn", "2a", 0.4476, 0.176, 0.9859], ["Mo", "2a", 0.4227, 0.67, 0.4832], ["Te", "2a", 0.0141, 0.8886, 0.8574], ["O", "2a", 0.1882, 0.346, 0.954], ["O", "2a", 0.2057, 0.6972, 0.8689], ["O", "2a", 0.2212, 0.5204, 0.5522], ["O", "2a", 0.2454, 0.8484, 0.4473], ["O", "2a", 0.2522, 0.9891, 0.0487], ["O", "2a", 0.2872, 0.1935, 0.3453], ["O", "2a", 0.4966, 0.1096, 0.7337]], "relaxed_in": "r²SCAN", "starting_structure": "a measured one from the Crystallography Open Database"}, "values": {"host_band_gap_eV": 6.17, "stable_charges": [3, 2, 1, -1], "transition_levels": [{"charges": "+3/+2", "above_valence_band_eV": 1.63, "below_conduction_band_eV": 4.54}, {"charges": "+2/+1", "above_valence_band_eV": 2.46, "below_conduction_band_eV": 3.7}, {"charges": "+1/-1", "above_valence_band_eV": 3.07, "below_conduction_band_eV": 3.09}]}, "ground_state": {"method": "r²SCAN", "program": "our DFT code", "energy_above_hull_meV_per_atom": 0, "magnetic_order": "none"}, "notes_on_the_results": {"notes": ["VASP then ran DD-RSH-CAM on six of the defect's structures and on the perfect cell, with the atoms held. Those are the states that were stable in r²SCAN or might become so, and the hybrid hasn't tested any other charge. The valence-band top is the perfect cell's highest level, moved by r²SCAN's step from its k-point to the true top, and the gap of 6.2 eV is DD-RSH-CAM's by our DFT code. These values leave out spin–orbit coupling, which hardly changes the ground state's gap. DD-RSH-CAM's share of exact exchange falls from 100% at short range to 26% at long range, which is the inverse of the crystal's electronic permittivity, and is half way between at 0.4 Å. Where a band edge is made of d levels whose shell isn't full, DD-RSH-CAM's gap can be far too wide: by 1 to 3 eV in the monoxides from MnO to NiO (Liu et al., 2020, J. Phys.: Condens. Matter 32, 015502). In our tests it is 0.7 eV too wide in TiO₂, whose shell is empty, and in LiCoO₂, whose cobalt has no moment, it is 6.5 eV where HSE06 gives 4.2.", "As the Fermi level rises through the gap, the defect's charge goes from +3 to +2, then +1, then −1. (+3/+2) lies 1.63 eV above the valence-band top and 4.54 eV below the conduction-band bottom. (+2/+1) lies 2.46 eV above the valence-band top and 3.70 eV below the conduction-band bottom. (+1/−1) lies 3.07 eV above the valence-band top and 3.09 eV below the conduction-band bottom. It takes more than one electron at once (negative U), and there the charge 0 lies 0.32 eV higher.", "Counting from the valence-band top, the study from r²SCAN's energies, in HSE06's gap of 4.8 eV, has (+3/+2) at 0.63 eV; (+2/+1) at 1.31 eV; (+1/0) unsettled at 1.81 eV; (0/−1) at 2.17 eV. That puts (+3/+2) 4.17 eV, (+2/+1) 3.49 eV and (0/−1) 2.63 eV below HSE06's conduction-band bottom. That study's energy at a charge of 0 isn't plain r²SCAN's, whose self-interaction tends to spread a carrier. The trapped hole's energy is taken from its orbital, as calculated in the same structure without that carrier.", "At a charge of −1, it has 5 O at 2.10 to 2.45 Å, where Te had 3 O at 1.89 Å, and lies 0.5 Å off the site. At a charge of +1, it has 6 O at 2.08 to 2.37 Å, where Te had 3 O at 1.89 Å, and lies 0.8 Å off the site, and one O atom has moved 1.3 Å off its site, and two O have formed a bond of 1.53 Å. At a charge of +2, with one unpaired electron and 94% of the atoms' spin on two O, it has 7 O at 2.06 to 2.49 Å, where Te had 3 O at 1.89 Å, and lies 1.0 Å off the site, and one O atom has moved 1.4 Å off its site, and two O have formed a bond of 1.36 Å. At a charge of +3, it has 7 O at 2.21 to 2.70 Å, where Te had 3 O at 1.89 Å, and lies 1.0 Å off the site, and 2 O atoms have moved 0.9 Å off their sites, and two O have formed a bond of 1.47 Å.", "At a charge of +2, DD-RSH-CAM leaves a force of 2.9 eV/Å, net of any in the perfect cell, on an atom, so that state might gain up to some tenths of an eV by relaxing. With self-interaction taken out, the study in r²SCAN traps a hole 2.17 eV from the valence-band top, at a charge of 0. Methods can differ by half an eV or more on such a carrier, even on one structure.", "In the study in r²SCAN, the last hole at a charge of +3 is bound hardly more deeply, if at all, than one that traps itself in the perfect crystal, which gains 0.62 eV with its self-interaction avoided. So it may belong or pass to the host, and that charge may not be stable."]}, "run_times": {"this_property": ["Our DFT code, r²SCAN DFPT permittivity and Born charges with their ground state (22 atoms, 36 k-points, further k-points of its own for the field's response): 42 s on 16 vCPUs (Intel Xeon).", "Our DFT code, RPA@r²SCAN dielectric matrix at one q-point with its ground state (22 atoms, 2 k-points, 1,301 empty bands, 150 eV screening cutoff): 55 s on 16 vCPUs (Intel Xeon).", "Our DFT code, DD-RSH-CAM single point (22 atoms, 20 k-points): 2.1 min on 16 vCPUs (Intel Xeon).", "Our DFT code, DD-RSH-CAM's screened stand-in single point with band energies (22 atoms, 20 k-points, bands at 1 k-point): 88 s on 16 vCPUs (AMD EPYC).", "Our DFT code, r²SCAN single point (22 atoms, 36 k-points): 15 s on 4 vCPUs (AMD EPYC).", "Our DFT code, HSE06 single point with band energies (22 atoms, 20 k-points, bands at 1 k-point): 78 s on 16 vCPUs (AMD EPYC).", "Our DFT code, r²SCAN single point with band energies (22 atoms, 72 k-points, bands at 4 k-points): 12 s on 16 vCPUs (AMD EPYC).", "Our DFT code, r²SCAN DFPT Γ-point phonons, permittivity and Born charges with their ground state (22 atoms, 36 k-points, further k-points of its own for the field's response): 92 s on 16 vCPUs (AMD EPYC).", "pydefect, finite-size charge corrections, 29 runs: 2 to 4 s each on 4 vCPUs, summing to 67 s.", "Its runs, timed or not, include those on the perfect crystal, and the semilocal search for the defect's structures."]}}